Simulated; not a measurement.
{"formula": "Nb6Mn5Fe", "space_group": "Immm", "property": "magnetic ground state among collinear orders", "method": {"name": "r²SCAN", "program": "dft", "known_error": "On metals of V to Ni other than oxides and halides in our tests, it told rightly whether a magnet has a net moment or is an antiferromagnet in 82 of 96, made strong magnets' net moments 14% too large on average, and gave moments to 13 of 22 that have no magnetic order. Its competing phases and elements may have used any of our builds. Put on one zero, their energies agreed within 0.13 meV per atom in nine of ten, but about one magnetic run in fifty ended in another state."}, "notes": ["The moments are spins alone, and a site's is that within a sphere whose radius is about 0.4 of its atom's shortest bond.", "A label such as Nb2 counts that element's sites, in the structure's order.", "r²SCAN puts the magnetic metals Cr, Fe and Co too low in energy beside many of their compounds, so one that has been made can seem unstable, most of all where that element is among its competing phases.", "Plain r²SCAN's moments in the antiferromagnetic metals that we tested were about right where the measured ones are large, but 1 to 2 μB too high where those are about 2 μB or less. Plain r²SCAN also gives moments, small or large, to many metals that have no magnetic order."], "caution": "Some of these results are doubtful; see the notes after them.", "structure": {"cell": {"a": 4.32, "b": 6.108, "c": 12.962}, "sites": [["Nb", "4g", 0, 0.2487, 0], ["Nb", "8l", 0, 0.2506, 0.3328], ["Mn", "2b", 0, 0.5, 0.5], ["Mn", "4i", 0, 0, 0.1669], ["Mn", "4j", 0.5, 0, 0.3334], ["Fe", "2c", 0.5, 0.5, 0]], "relaxed_in": "r²SCAN", "starting_structure": "a calculated one from the Alexandria database"}, "values": {"magnetic_order": "antiferromagnetic", "kind_of_order_is_decided_in_this_method": true, "net_moment_μB_per_formula_unit": 0.0, "site_moments_μB": {"Nb2": [0.03, -0.03], "Mn1": [0.16, -0.16], "Mn2": [0.08, -0.08], "Fe": [1.79, -1.79]}, "list_of_orders": [{"order": "the ground state's order (spins opposed in all of the Fe–Fe pairs at 4.32 Å, none at 6.11 Å and 2/3 at 7.48 Å)", "energy_meV_per_magnetic_atom": -18.2}, {"order": "spins opposed in none of the Fe–Fe pairs at 4.32 Å, none at 6.11 Å and 2/3 at 7.48 Å", "energy_meV_per_magnetic_atom": -0.6}, {"order": "parallel spins", "energy_meV_per_magnetic_atom": 0}, {"order": "spins opposed in all of the Fe–Fe pairs at 4.32 Å, all at 6.11 Å and 1/3 at 7.48 Å", "energy_meV_per_magnetic_atom": 13.1}]}, "ground_state": {"method": "r²SCAN", "program": "dft", "energy_above_hull_meV_per_atom": 82}, "notes_on_the_results": {"notes": ["By their coarse meshes of k-points, the list's energies can be several meV off.", "Spins are opposed in all of the Fe–Fe pairs at 4.32 Å and in none at 6.11 Å. The spins form alternating (101) layers, 4.1 Å apart.", "This is the lowest state found from 20 collinear starts. The list's distances and energies, per Fe, are from rougher runs with fewer k-points, on the structure relaxed from parallel spins. With the two compared states relaxed and with the full k-points, this state lies 11.0 meV per Fe below parallel spins. The list leaves out further states, from +14.2 up."]}}